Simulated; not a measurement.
{"formula": "ScCo4In", "space_group": "P6_3mc", "property": "Bader charges", "method": {"name": "r²SCAN, with Bader's analysis of the density", "program": "our DFT code", "known_error": "In our tests on over 100 crystals, our DFT code's and VASP's mean charges of an element differed by 0.01 e in the median, and by about 0.3 e at most, in perchlorates, where our DFT code's match a calculation with all the electrons."}, "notes": ["A Bader charge is not an oxidation state: in a salt it's usually smaller, and in an alloy it also counts how the atoms share the space.", "Our own script averages the atoms' charges, and gives any maximum of the density on a bond between two like atoms of a non-metal or metalloid to those atoms.", "Electrons between the atoms, as in an electride, count as an atom's unless the density has a maximum there.", "The remaining notes are on the crystal's structure and ground state.", "r²SCAN puts the magnetic metals Cr, Fe and Co too low in energy beside many of their compounds, so one that has been made can seem unstable, most of all where that element is among its competing phases.", "r²SCAN can give a metal moments that are too large, or that the real one lacks, and can choose the wrong order."], "values": {"mean_charges_e": {"Sc": 1.52, "Co": -0.4, "In": 0.1}, "mean_basin_volumes_Å3": {"Sc": 10.4, "Co": 13.7, "In": 17.8}}, "structure": {"cell": {"a": 4.893, "c": 15.984}, "sites": [["Sc", "2a", 0, 0, 0], ["Sc", "2b", "1/3", "2/3", 0.2498], ["Co", "2b", "1/3", "2/3", 0.7177], ["Co", "2b", "1/3", "2/3", 0.9668], ["Co", "6c", 0.1647, 0.8353, 0.8425], ["Co", "6c", 0.4987, 0.5013, 0.0923], ["In", "2a", 0, 0, 0.1872], ["In", "2b", "1/3", "2/3", 0.4369]], "relaxed_in": "r²SCAN", "starting_structure": "a calculated one from the Open Quantum Materials Database"}, "ground_state": {"method": "r²SCAN", "program": "our DFT code", "energy_above_hull_meV_per_atom": 6, "magnetic_order": "ferromagnetic"}, "run_times": {"this_property": ["Our DFT code, r²SCAN single point with Bader charges (24 atoms, 400 k-points, spin-polarised): 6.1 min on 16 vCPUs (Intel Xeon)."]}}